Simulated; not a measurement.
{"property": "how strain changes a hop's barrier", "host": "fluorite-type CoSi2", "formula": "CoSi2", "defect": "Zr on a site of Co paired with a vacancy of Co", "symbol": "Zr_Co–v_Co", "method": "Plane-wave PAW DFT, in a supercell of 96 sites with 5×5×5 k-points, Methfessel–Paxton smearing of 0.2 eV and the defect's own symmetry, at 0 K and without vibrations, dispersion or spin–orbit coupling. The starts are the lowest form and the highest saddle of the lowest path for long-range travel that a search with elastic bands had found in r²SCAN, without strain and with an older build. That path keeps the vacancy within 5.2 Å of the guest. PBEsol relaxed the atoms to 0.005 eV/Å without strain, and to 0.01 at each strain of the series. The saddle, to twice those forces, came from a minimum-mode search on 2×2×2 k-points that tested its curvature and order once but not its ends, and was mostly followed by relaxations across that mode and our own Newton steps along it. r²SCAN and RPBE each moved the atoms again, without strain. Each method has its own lattice and elastic constants, and its cutoff's middle is 390 eV in PBEsol, 570 eV in r²SCAN and 390 eV in RPBE. Each relaxed cell was searched for lower electronic states of that symmetry. A strained one starts from the unstrained structure and magnetic order, so another form may come lower under strain. Dipoles come from the stress less the perfect supercell's, averaged over the defect's own symmetry.", "known_error": "This kind missed its check against measurements. The main methods missed five measured migration volumes, all small and four of them in metals, by 93% of their mean size on average, and one in its sign. PBEsol came within 15% on average of ten activation volumes of diffusion in Cu, Ag, Au and Al, but those are mostly the vacancy's formation. Five interstitials' anisotropies at rest in bcc metals came within 4% on average, though four were measured only as one range. No compound or saddle's anisotropy was checked. The k-mesh suits the barrier and the migration volume, in which its error mostly cancels, but is coarse for each state's own relaxation volume and dipole. ", "definitions": "Strain and stress are positive in tension. The conventional cell's a lies along x and its b in the plane of x and y, and tensors are listed as xx, yy, zz, yz, xz and xy. The elastic dipole is minus the formation energy's slope in the strain, with the atoms' chemical potentials fixed. The relaxation volume is that energy's slope in the pressure, where 1 Å³ is 6.24 meV/GPa. It's the crystal's change of volume at a fixed number of sites. An atom's listed neighbours are only its nearest, and may leave out bonds that are over about a tenth longer. So these volumes and the series leave out the new site that a vacancy's atom may take elsewhere, which its formation volume and enthalpy would include. The barrier is the saddle's energy over the lowest form's, which needn't lie beside it, and leaves out the defect's formation. The migration dipole is the saddle's less the mean over the lowest form's orientations, and a positive migration volume means that pressure raises the barrier. Under biaxial strain the crystal is a film on the named plane with a free face, and under uniaxial stress a bar along the named direction with free sides, both by linear elasticity. Slopes are for the printed orientation under each equivalent plane or direction. The series takes at each sign the one that lowers the energy most, as if the defect could turn, and does so for the form and the saddle separately, so it gives the easiest copy of this hop, which needn't be enough for long-range travel. The barrier's slopes hold only while a strain splits the lowest form's orientations by less than kT.", "notes": ["Another saddle on the path lay within 0.15 eV of this one, and could become the highest under strain."], "host_crystal": {"space_group": "Fm-3m", "a_b_c_Å": {"PBEsol": [5.312, 5.312, 5.312], "r²SCAN": [5.315, 5.315, 5.315], "RPBE": [5.391, 5.391, 5.391]}, "volume_per_atom_Å3": {"PBEsol": 12.49, "r²SCAN": 12.51, "RPBE": 13.05}, "bulk_modulus_GPa": {"PBEsol": 194, "r²SCAN": 197, "RPBE": 171}, "elastic_constants_in_PBEsol_GPa": {"C11": 263, "C12": 160, "C44": 96}}, "lowest_form": {"structure_in_PBEsol": {"point_group_within_0.04_Å": "m", "in_words": "One Zr has 2 Co at 2.55 Å and 4 Si at 2.60 to 2.63 Å, and lies 0.60 Å from a site of Si, which in the perfect crystal has 4 neighbours at a mean 2.30 Å. One Si has 7 Si at 2.42 to 2.47 Å and 1 Zr at 2.62 Å, and lies on a site of Co, which in the perfect crystal has 8 neighbours at a mean 2.30 Å. A site of Co, which in the perfect crystal has 8 neighbours at a mean 2.30 Å, is empty, with 1 Zr at 1.71 Å, 5 Si at 2.22 to 2.40 Å and 2 Si at 2.55 Å from its middle.", "nearest_atoms_Å": ["Si -1.44 1.44 0.37", "Zr 0.25 -0.25 -0.71", "Si 2.48 -2.48 1.62", "Si 2.44 -2.44 -1.02", "Si 2.49 0.16 1.58", "Si -0.16 -2.49 1.58", "Si -0.10 0.10 1.88", "Si -0.02 2.79 -1.05", "Si -2.79 0.02 -1.05", "Si -2.87 2.87 1.76", "Si -2.90 0.04 1.79", "Si -0.04 2.90 1.79", "Si -2.87 2.87 -1.05", "Si -0.22 -2.77 -1.07", "Si 2.77 0.22 -1.07", "Co -1.44 -1.29 -2.31", "Co 1.29 1.44 -2.31"]}, "Bader_charges_and_volumes_in_PBEsol": "Zr +1.35 e and 14.1 Å³; Si -0.62 e and 15.7 Å³; the perfect host's Co -1.17 e and 13.5 Å³; the perfect host's Si +0.58 e and 12.0 Å³", "elastic_dipole_eV": {"PBEsol": [14.4, 14.4, 13.2, 5.8, -5.8, 6.1], "r²SCAN": [15.6, 15.6, 14.3, 5.7, -5.7, 6.6], "RPBE": [13.5, 13.5, 12.4, 5.5, -5.5, 5.7]}, "relaxation_volume_Å3": {"PBEsol": 11.5, "r²SCAN": 12.3, "RPBE": 12.3}}, "saddle": {"structure_in_PBEsol": {"point_group_within_0.04_Å": "1", "in_words": "One Zr has 5 Si at 2.54 to 2.70 Å and 1 Co at 2.55 Å, and lies 0.86 Å from a site of Co, which in the perfect crystal has 8 neighbours at a mean 2.30 Å. One Si has 1 Co at 2.30 Å and 3 Si at 2.35 to 2.40 Å, and lies 0.58 Å from a site of Co, which in the perfect crystal has 8 neighbours at a mean 2.30 Å. One Co lies between the sites, with 4 Si at 2.16 to 2.30 Å. A site of Si, which in the perfect crystal has 4 neighbours at a mean 2.30 Å, is empty, with 1 Zr at 1.62 Å, 1 Si at 1.73 Å and 1 Co at 2.17 Å from its middle. A site of Co, which in the perfect crystal has 8 neighbours at a mean 2.30 Å, is empty, with 6 Si at 2.27 to 2.60 Å from its middle. A site of Si, which in the perfect crystal has 4 neighbours at a mean 2.30 Å, is empty, with 1 Zr at 1.78 Å and 2 Co at 2.05 to 2.06 Å from its middle. In all, the count of empty sites is 3, and that of guests and atoms off their own sites 4. The host's other largest moves are Si by 0.32 Å and Si by 0.32 Å.", "nearest_atoms_Å": ["Zr 0.22 -1.32 0.81", "Si -1.97 0.55 1.22", "Si 1.54 0.34 -0.58", "Co -0.74 0.47 -0.72", "Co 2.79 -1.62 -1.04", "Co 2.78 0.79 1.38", "Si -0.90 2.42 0.19", "Co -2.25 -1.72 -1.05", "Si -1.05 -0.57 -2.61", "Si -1.03 2.15 -2.45", "Si 1.77 2.47 0.32", "Si 1.75 -0.52 -2.73", "Si 1.75 2.17 -2.46", "Si -0.94 -0.54 3.04", "Si -3.78 -0.52 0.11", "Si -1.26 -3.31 0.17", "Si 1.83 -3.25 0.21", "Si 1.65 -0.44 2.92"]}, "Bader_charges_and_volumes_in_PBEsol": "Zr +1.24 e and 14.1 Å³; Si -0.24 e and 15.0 Å³; Co -0.84 e and 14.0 Å³", "elastic_dipole_eV": {"PBEsol": [12.8, 19.3, 16.2, 0.6, -4.1, 3.7], "r²SCAN": [14.6, 20.9, 17.5, 0.4, -4.0, 3.9], "RPBE": [13.0, 18.3, 15.4, 0.4, -3.8, 2.9]}, "relaxation_volume_Å3": {"PBEsol": 13.3, "r²SCAN": 14.3, "RPBE": 14.6}}, "hop": {"largest_moves_between_its_ends": "Si by (-1.4, 1.3, -1.3) Å, Co by (-2.1, 0.0, 0.1) Å and Zr by (1.1, -0.1, 0.1) Å", "barrier_eV": {"PBEsol": 2.29, "r²SCAN": 2.46, "RPBE": 2.1}, "migration_dipole_eV": {"PBEsol": [-1.2, 5.4, 2.3, 0.6, -4.1, 3.7], "r²SCAN": [-0.6, 5.7, 2.3, 0.4, -4.0, 3.9], "RPBE": [-0.2, 5.2, 2.2, 0.4, -3.8, 2.9]}, "migration_volume_Å3": {"PBEsol": 1.8, "r²SCAN": 2.0, "RPBE": 2.3}, "slopes_of_the_barrier": {"meV_per_%_of_biaxial_strain": {"(0 0 1)": {"PBEsol": -15, "r²SCAN": -24, "RPBE": -22}, "(0 1 0)": {"PBEsol": 55, "r²SCAN": 52, "RPBE": 44}, "(1 0 0)": {"PBEsol": -91, "r²SCAN": -87, "RPBE": -76}}, "meV_per_%_of_strain_under_uniaxial_stress": {"[1 0 0]": {"PBEsol": 41, "r²SCAN": 36, "RPBE": 30}, "[0 1 0]": {"PBEsol": -50, "r²SCAN": -51, "RPBE": -44}, "[0 0 1]": {"PBEsol": -7, "r²SCAN": -4, "RPBE": -3}}}, "classical_rates_with_an_assumed_prefactor_of_1e13_per_s": {"at_400_°C": {"log10_of_hops_per_s": {"PBEsol": -4.2, "r²SCAN": -5.4, "RPBE": -2.7}, "factor_at_1_GPa_of_pressure": {"PBEsol": 0.83, "r²SCAN": 0.81, "RPBE": 0.78}, "range_of_the_methods_in_decades": 2.7}}}, "agreement_of_the_methods": "Each of the defect's volumes and slopes has 3 methods. Of the 8 that aren't close to zero, they agree on every sign, and their range is a median 17% of the largest size.", "series_in_PBEsol": {"hydrostatic_pressure": {"volume_change_%": [-1.5, 0.0, 1.5], "pressure_GPa": [3.02, 0.0, -2.81], "lowest_form": {"mean_distance_from_Zr_to_its_2_nearest_Co_Å": [2.536, 2.547, 2.556], "mean_distance_from_an_empty_site_of_Co_to_its_neighbours_less_any_that_has_left_its_site_Å": [2.249, 2.267, 2.286]}, "saddle": {"mean_distance_from_Zr_to_its_5_nearest_Si_Å": [2.588, 2.602, 2.615], "mean_distance_from_an_empty_site_of_Co_to_its_neighbours_less_any_that_has_left_its_site_Å": [2.424, 2.439, 2.454]}, "barrier_eV": [2.326, 2.295, 2.261]}, "biaxial_strain_on_(0 0 1)_unless_another_is_named": {"strain_%": [-2.0, -1.0, 0.0, 1.0, 2.0], "stress_GPa": [-4.57, -2.27, 0.0, 2.28, 4.63], "volume_change_per_unit_strain": 0.78, "lowest_form": {"plane": ["(0 1 0)", "(0 1 0)", null, "(0 0 1)", "(0 0 1)"], "mean_distance_from_Zr_to_its_2_nearest_Co_Å": [2.535, 2.539, 2.547, 2.547, 2.553], "mean_distance_from_an_empty_site_of_Co_to_its_neighbours_less_any_that_has_left_its_site_Å": [2.251, 2.258, 2.267, 2.276, 2.286]}, "saddle": {"plane": ["(0 1 0)", "(0 1 0)", null, "(1 0 0)", "(1 0 0)"], "mean_distance_from_Zr_to_its_5_nearest_Si_Å": [2.594, 2.597, 2.602, 2.602, 2.611], "mean_distance_from_an_empty_site_of_Co_to_its_neighbours_less_any_that_has_left_its_site_Å": [2.444, 2.433, 2.439, 2.432, 2.428]}, "barrier_eV": [2.113, 2.229, 2.295, 2.198, 2.048]}, "uniaxial_stress_along_[1 0 0]_unless_another_is_named": {"strain_%": [-1.0, 0.0, 1.0], "stress_GPa": [-1.47, 0.0, 1.36], "volume_change_per_unit_strain": 0.24, "lowest_form": {"direction": ["[0 0 1]", null, "[1 0 0]"], "mean_distance_from_Zr_to_its_2_nearest_Co_Å": [2.541, 2.547, 2.547], "mean_distance_from_an_empty_site_of_Co_to_its_neighbours_less_any_that_has_left_its_site_Å": [2.264, 2.267, 2.27]}, "saddle": {"direction": ["[1 0 0]", null, "[0 1 0]"], "mean_distance_from_Zr_to_its_5_nearest_Si_Å": [2.598, 2.602, 2.605], "mean_distance_from_an_empty_site_of_Co_to_its_neighbours_less_any_that_has_left_its_site_Å": [2.429, 2.439, 2.44]}, "barrier_eV": [2.257, 2.295, 2.245]}}, "run_times": ["PBEsol relaxation and search for lower states of the perfect supercell, in the DFT code (96 atoms): 67 s on 16 vCPUs (AMD EPYC).", "PBEsol relaxation and search for lower states, in the DFT code, in which at least one calculation stopped for want of memory (95 atoms): 629 s on 16 vCPUs (AMD EPYC).", "PBEsol relaxation and search for lower states, in the DFT code (95 atoms): 361 s on 32 vCPUs (Intel Xeon).", "PBEsol relaxations and searches for lower states under strain of the perfect supercell, in the DFT code, 7 runs (96 atoms): 113 to 405 s each on 16 vCPUs (AMD EPYC).", "PBEsol relaxations and searches for lower states under strain, in the DFT code, in which at least one calculation stopped for want of memory, 3 runs (95 atoms): 376 to 681 s each on 16 vCPUs (AMD EPYC, Intel Xeon).", "PBEsol relaxations and searches for lower states under strain, in the DFT code, 3 runs (95 atoms): 572 to 1,525 s each on 32 vCPUs (AMD EPYC, Intel Xeon).", "PBEsol saddle search, in the DFT code (95 atoms): 266 s on 16 vCPUs (AMD EPYC).", "PBEsol saddle search and search for lower states, in the DFT code, in which at least one calculation stopped for want of memory (95 atoms): 687 s on 16 vCPUs (Intel Xeon).", "PBEsol saddle search and search for lower states, in the DFT code (95 atoms): 423 s on 32 vCPUs (AMD EPYC).", "PBEsol saddle searches and searches for lower states under strain, in the DFT code, in which at least one calculation stopped for want of memory, 3 runs (95 atoms): 317 to 867 s each on 16 vCPUs (AMD EPYC, Intel Xeon).", "PBEsol saddle searches and searches for lower states under strain, in the DFT code, 3 runs (95 atoms): 586 to 1,344 s each on 32 vCPUs (AMD EPYC, Intel Xeon).", "r²SCAN relaxation and search for lower states of the perfect supercell, in the DFT code (96 atoms): 124 s on 16 vCPUs (AMD EPYC).", "r²SCAN relaxation and search for lower states, in the DFT code, in which at least one calculation stopped for want of memory (95 atoms): 702 s on 16 vCPUs (Intel Xeon).", "r²SCAN relaxation and search for lower states, in the DFT code (95 atoms): 568 s on 32 vCPUs (AMD EPYC).", "r²SCAN saddle search and search for lower states, in the DFT code, in which at least one calculation stopped for want of memory (95 atoms): 664 s on 16 vCPUs (AMD EPYC).", "r²SCAN saddle search and search for lower states, in the DFT code (95 atoms): 1,614 s on 32 vCPUs (Intel Xeon).", "RPBE relaxation and search for lower states of the perfect supercell, in the DFT code (96 atoms): 47 s on 16 vCPUs (AMD EPYC).", "RPBE relaxation and search for lower states, in the DFT code (95 atoms): 1,113 s on 16 vCPUs (Intel Xeon).", "RPBE saddle search and search for lower states, in the DFT code, in which at least one calculation stopped for want of memory (95 atoms): 1,196 s on 16 vCPUs (Intel Xeon).", "RPBE saddle search and search for lower states, in the DFT code (95 atoms): 726 s on 32 vCPUs (Intel Xeon)."]}